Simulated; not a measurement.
{"formula": "SrMnO4", "space_group": "P2_1/c", "property": "electric field gradients and quadrupole couplings", "method": {"name": "r²SCAN+U (U = 1.7 eV on Mn)", "program": "dft", "known_error": "In our tests on 74 crystals, none a known magnet or with a U, 83 quadrupole couplings lay typically 10% from the measured ones, but small ones can be far off, and in four salts with nearly degenerate d orbitals Fe's Mössbauer splittings were mostly 1.6 to 3 times too large."}, "notes": ["The gradients are for atoms at rest. Vzz is the tensor's principal value of largest size. A coupling is the size of eQVzz/h, for the isotope's tabulated quadrupole moment Q (Stone, IAEA, INDC(NDS)-0833, 2021). A site's number counts its element's sites in the structure's order.", "The gradients are those of the magnetic state, whose order, uneven filling of the orbitals or slight distortion can give a site a gradient or an asymmetry that the structure's symmetry forbids. Where it makes a site's atoms differ, the largest is given. An NQR line leaves out the hyperfine field of that order, which would split it.", "The remaining notes are on the crystal's structure and ground state.", "In our tests on oxides, the gap in r²SCAN with a U missed measured ones by 0.5 eV on average, and was about as often too wide as too narrow.", "r²SCAN+U can choose the wrong magnetic order, or give one to a crystal that really has none."], "caution": "Some of these results are doubtful; see the notes after them.", "structure": {"cell": {"a": 6.722, "b": 7.374, "c": 8.569, "beta": 126.45}, "sites": [["Sr", "4e", 0.1721, 0.1577, 0.2729], ["Mn", "4e", 0.3101, 0.6651, 0.1975], ["O", "4e", 0.1143, 0.664, 0.6195], ["O", "4e", 0.2042, -0.0041, 0.7618], ["O", "4e", 0.3268, 0.6038, 0.0225], ["O", "4e", 0.4085, 0.2187, 0.1215]], "relaxed_in": "r²SCAN+U (U = 1.7 eV on Mn)", "starting_structure": "a guess, made by putting other elements into another crystal's structure, and relaxing or resizing it with learned potentials"}, "values": {"sites": {"Sr": {"Vzz_1e21_V_per_m2": 5.01, "asymmetry": 0.41, "isotope": "87Sr", "quadrupole_coupling_size_MHz": 37.0, "highest_NQR_line_MHz": 6.08}, "Mn": {"Vzz_1e21_V_per_m2": 9.36, "asymmetry": 0.64, "Vzz_axis": "at 53° to its shortest bond (to O)", "isotope": "55Mn", "quadrupole_coupling_size_MHz": 74.7, "highest_NQR_line_MHz": 21.0}, "O1": {"Vzz_1e21_V_per_m2": 6.62, "asymmetry": 0.85, "isotope": "17O", "quadrupole_coupling_size_MHz": 4.1, "highest_NQR_line_MHz": 1.11}, "O2": {"Vzz_1e21_V_per_m2": 6.31, "asymmetry": 0.99, "isotope": "17O", "quadrupole_coupling_size_MHz": 3.91, "highest_NQR_line_MHz": 1.04}, "O3": {"Vzz_1e21_V_per_m2": -6.81, "asymmetry": 0.77, "isotope": "17O", "quadrupole_coupling_size_MHz": 4.22, "highest_NQR_line_MHz": 1.16}, "O4": {"Vzz_1e21_V_per_m2": -6.68, "asymmetry": 0.91, "isotope": "17O", "quadrupole_coupling_size_MHz": 4.13, "highest_NQR_line_MHz": 1.11}}}, "ground_state": {"method": "r²SCAN+U", "program": "dft", "energy_above_hull_meV_per_atom": 110, "magnetic_order": "ferromagnetic", "kind_of_order_is_decided_in_this_method": false}, "notes_on_the_results": {"notes": ["By Löwdin's projections, Mn's d orbitals hold 5.13 electrons, and dxy + dx²−y² − (dxz + dyz)/2 − dz² is +0.30, with z along the axis of Vzz. These counts move charge from anions to cations, so they compare only between sites with like neighbours, and to about 0.03 electron. A positive imbalance makes Vzz more positive, but uneven p orbitals, which aren't counted, often outweigh it.", "Where the asymmetry is near 1, Vzz's sign and axis say little.", "The remaining notes are on the crystal's structure and ground state.", "The magnetic order is undecided, since the lowest states are too close to rank with confidence.", "The gap depends on the order: in r²SCAN+U and on the same k-points, another state, with opposed spins and no net moment, has a gap that is 0.25 eV wider.", "The electrons with a U may settle in several states, and this is the lowest that a search found in this cell."]}, "run_times": {"this_property": ["r²SCAN+U single point with electric field gradients (24 atoms, 128 k-points, spin-polarised): 52 s on 16 vCPUs (AMD EPYC).", "r²SCAN+U single point (24 atoms, 128 k-points, spin-polarised): 66 s on 16 vCPUs (AMD EPYC).", "Together these used 31 vCPU-minutes."]}}